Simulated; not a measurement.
{"formula": "Sr6P2NCl3", "space_group": "C2/m", "property": "refractive index and optical absorption", "method": {"name": "r²SCAN+rVV10 by independent particles, moved to HSE06's gap, without excitons, local fields, phonons or spin–orbit coupling", "program": "dft", "known_error": "In our tests on 54 crystals with direct gaps over 1.2 eV, it missed the refractive index measured below the gap by 3% on average, while Abbe numbers were about a quarter too high, and absorption near the edge was often only half the measured."}, "notes": ["The onsets share the error of HSE06's gap. In our tests on 150 semiconductors to which it gave 1 to 4 eV, HSE06 missed the measured gap by 0.3 eV on average, and was up to about 1 eV too narrow in ionic ones.", "Coordinates of k are in the reciprocal axes of the conventional cell.", "The remaining notes are on the crystal's structure and ground state.", "The gap in r²SCAN+rVV10 is typically 20 to 30% too narrow, by our tests."], "structure": {"cell": {"a": 7.338, "b": 12.723, "c": 7.444, "beta": 109.15}, "sites": [["Sr", "4i", 0.235, 0, 0.7942], ["Sr", "8j", 0.222, 0.1521, 0.21], ["P", "4g", 0, 0.3326, 0], ["N", "2a", 0, 0, 0], ["Cl", "2d", 0, 0.5, 0.5], ["Cl", "4h", 0, 0.1626, 0.5]], "relaxed_in": "r²SCAN+rVV10", "starting_structure": "a calculated one from the Alexandria database"}, "values": {"refractive_index_at_long_wavelengths": 2.19, "electronic_permittivity": 4.8, "refractive_index_at_589_nm": 2.4, "refractive_index_at_589_nm_by_polarisation": {"perpendicular to the ab plane": 2.34, "along b": 2.43, "along a": 2.43}, "birefringence_at_long_wavelengths": 0.034, "birefringence_at_589_nm": 0.09, "abbe_number": null, "onset_of_direct_absorption_at_1_per_μm_eV": 2.49, "onset_above_band_gap_eV": 0.18, "onset_of_direct_absorption_at_10_per_μm_eV": 2.81, "direct_absorption_at_589_nm_per_μm": 0, "efficiency_of_an_ideal_solar_cell_0.5_μm_thick_by_direct_absorption_percent": 12.1}, "ground_state": {"method": "r²SCAN+rVV10", "program": "dft", "energy_above_hull_meV_per_atom": 38, "magnetic_order": "none"}, "notes_on_the_results": {"notes": ["Every transition is moved up by 0.52 eV, which makes the least direct gap 2.38 eV, as in HSE06. The band gap in HSE06 is 2.31 eV, and without phonons nothing is absorbed between the two.", "The transition across r²SCAN+rVV10's least direct gap, at the zone-boundary point k = (0, 1, 0), is forbidden or nearly so: its Kane energy 2|p|²/m is under 0.01 eV. The first transition at that point whose mean Kane energy is 1 eV or more lies 2.30 eV higher.", "Some polarisation reaches 1 per μm at 2.47 eV, and at 2.61 eV all of them do, a spread of 0.15 eV. The first polarisation lies at 3° from a and the last nearly perpendicular to the ab plane, 90° apart.", "Up to 9 eV, the mean ε₂, smoothed by 0.1 eV, has peaks of 5.3 at 4.7 eV, 4.3 at 5.5 eV and 4.4 at 7.8 eV.", "The mean index rises by 0.3245 from 656 to 486 nm, for an Abbe number of 4.3, which doesn't count, since the crystal absorbs at or near those wavelengths.", "Sunlight (AM1.5G) offers 8.9 mA/cm² above the band gap of 2.31 eV, of which a film 500 nm thick on a mirror, with no reflection at its front, absorbs 6.6 by direct transitions. With only the radiative loss of a perfect absorber with that gap, a film's efficiency would be 12.1%."]}, "run_times": {"this_property": ["HSE06 single point with band energies (12 atoms, 3×3×3 k-mesh, bands at 7 k-points): 20 s on 16 vCPUs (AMD EPYC).", "r²SCAN+rVV10 single point with independent-particle optics (12 atoms, 60 k-points, 30-point k-mesh for the optics, 137 bands, k·p interpolation between the k-points): 1.7 min on 4 vCPUs (Intel Xeon).", "r²SCAN+rVV10 single point with independent-particle optics (12 atoms, 60 k-points, 1 k-point for the optics, 53 empty bands): 51 s on 4 vCPUs (Intel Xeon).", "Together these used 16 vCPU-minutes."]}}